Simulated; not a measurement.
{"formula": "Y4SbTe3", "space_group": "Cmmm", "property": "orbital make-up of the electronic states", "method": {"name": "r²SCAN+rVV10, with Löwdin's projections of the states", "program": "our DFT code", "known_error": "In our tests on 61 crystals, our DFT code and VASP agreed within 0.05 eV on a centre and 1 point on a share nine times in ten, but another choice of orbitals often changes a share by 10 to 60% of itself, and typically moves a centre by 0.1 eV, or by 0.3 for an early metal's d and 0.7 for a metal's p."}, "notes": ["Our DFT code projects the states on free atoms' orbitals, made orthogonal by Löwdin's method, and our own script averages over energy, so counts and shares are approximate.", "A shell's centre is the mean energy of the middle 80% of its filled states, over all its element's atoms, and its marks are the means around their 10% and 90% points. Its count includes its share of the bonds, so a formally empty shell has one too.", "Energies are from the Fermi level, and states are counted down to −17 eV. A shell may have gaps between its marks, so its centre is a mean and needn't be a level. Weight in a distant band can pull a mark far out, and the centre too.", "Densities of states are of both spins, and are converged to about 5%, except beside narrow peaks and in dips. Those at the Fermi level are averaged over about 0.1 eV, so beside a steep edge they take in its tail.", "The rest of the states lies in shells that aren't named, such as most elements' outer s, or in no orbital, as between the atoms. Most metals' empty p shells aren't projected on, so their neighbours' counts and shares take in part of that weight.", "The d shell of Y is wide enough to take in part of the neighbours' states, so its weight in the filled states and at the Fermi level can be too high.", "These states are calculated without spin–orbit coupling, which would split Sb 5p and Te 5p."], "structure": {"cell": {"a": 8.694, "b": 12.319, "c": 4.351}, "sites": [["Y", "4g", 0.2591, 0, 0], ["Y", "4j", 0, 0.2555, 0.5], ["Sb", "2c", 0.5, 0, 0.5], ["Te", "2d", 0, 0, 0.5], ["Te", "4e", 0.25, 0.25, 0]], "relaxed_in": "r²SCAN+rVV10", "starting_structure": "a calculated one from the Alexandria database"}, "values": {"filled_shells": {"Y 4d": {"electrons_per_atom": 2.2, "centre_eV": null, "lower_mark_eV": null, "upper_mark_eV": -0.3}, "Sb 5s": {"electrons_per_atom": 1.5, "centre_eV": -10.21, "lower_mark_eV": -10.4, "upper_mark_eV": -9.5}, "Sb 5p": {"electrons_per_atom": 3.9, "centre_eV": -3.25, "lower_mark_eV": -4.9, "upper_mark_eV": -2.5}, "Te 5s": {"electrons_per_atom": 1.6, "centre_eV": -12.93, "lower_mark_eV": -13.3, "upper_mark_eV": -12.6}, "Te 5p": {"electrons_per_atom": 4.5, "centre_eV": -4.62, "lower_mark_eV": -5.8, "upper_mark_eV": -3.4}}, "states_at_the_fermi_level_per_eV_per_atom": 0.48, "mean_states_per_eV_per_atom_in_ranges_from_the_fermi_level": {"−1.5 to 0 eV": 0.25, "−0.3 to 0 eV": 0.4, "0 to 0.3 eV": 0.51, "0 to 1.5 eV": 0.85}, "shares_at_the_fermi_level_percent": {"Y 4d": 85, "Te 5p": 6, "Sb 5p": 2, "the rest": 7}, "states_at_the_fermi_level_per_eV_per_atom_of_its_element": {"Y 4d": 0.82, "Sb 5s": 0.006, "Sb 5p": 0.075, "Te 5s": 0.006, "Te 5p": 0.077}}, "ground_state": {"method": "r²SCAN+rVV10", "program": "our DFT code", "energy_above_hull_meV_per_atom": 10, "magnetic_order": "none"}, "notes_on_the_results": {"notes": ["Part of Y 4d lies far down, among the s bands, which pull its lower mark down to −8.9 eV, and can pull its centre too, which comes out at −3.37 eV, so neither is given as a value.", "Within 1.5 eV of the Fermi level the density of states, per eV and atom and averaged over about 0.1 eV, is highest (1.34) at the upper end of that range. Within 1.5 eV of the Fermi level it is lowest (0.058) at the lower end of that range."]}, "run_times": {"this_property": ["Our DFT code, r²SCAN+rVV10 single point with density of states (8 atoms, 200 k-points, 1,500-point k-mesh for the density of states): 26 s on 16 vCPUs (Intel Xeon)."]}}